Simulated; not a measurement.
{"formula": "ZnGa5Al", "space_group": "P4/mmm", "property": "Bader charges", "method": {"name": "r²SCAN, with Bader's analysis of the density", "program": "our DFT code", "known_error": "In our tests on over 100 crystals, our DFT code's and VASP's mean charges of an element differed by 0.01 e in the median, and by about 0.3 e at most, in perchlorates, where our DFT code's match a calculation with all the electrons."}, "notes": ["Sites are numbered by element in the order of the structure's list, and are given only where an element's atoms differ by 0.05 e or more.", "A Bader charge is not an oxidation state: in a salt it's usually smaller, and in an alloy it also counts how the atoms share the space.", "Our own script averages the atoms' charges, and gives any maximum of the density on a bond between two like atoms of a non-metal or metalloid to those atoms.", "Electrons between the atoms, as in an electride, count as an atom's unless the density has a maximum there."], "values": {"mean_charges_e": {"Zn": 0.05, "Ga": -0.15, "Al": 0.69}, "charges_of_unlike_sites_e": {"Ga1": -0.35, "Ga2": -0.1}, "mean_basin_volumes_Å3": {"Zn": 16.3, "Ga": 18.7, "Al": 13.7}}, "structure": {"cell": {"a": 3.965, "c": 7.849}, "sites": [["Zn", "1a", 0, 0, 0], ["Ga", "1d", 0.5, 0.5, 0.5], ["Ga", "4i", 0, 0.5, 0.2284], ["Al", "1b", 0, 0, 0.5]], "relaxed_in": "r²SCAN", "starting_structure": "a calculated one from the Alexandria database"}, "ground_state": {"method": "r²SCAN", "program": "our DFT code", "energy_above_hull_meV_per_atom": 118, "magnetic_order": "none"}, "run_times": {"this_property": ["Our DFT code, r²SCAN single point with Bader charges (7 atoms, 810 k-points): 20 s on 4 vCPUs (AMD EPYC)."]}}